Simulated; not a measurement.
{"formula": "Hf4AuC2S", "space_group": "P-6m2", "property": "relaxed structure and formation energy", "method": {"name": "r²SCAN", "program": "dft", "known_error": "On alloys and other crystals with few anions or none in our tests, it missed measured formation enthalpies by 0.05 eV per atom and volumes by 1.5% on average. Its competing phases and elements may have used any of our builds. Put on one zero, their energies agreed within 0.13 meV per atom in nine of ten, but about one magnetic run in fifty ended in another state."}, "notes": ["A learned potential took the relaxation's first steps, and DFT finished it. No distortion of lower symmetry was looked for, except any that an order of spins or orbitals brings, so the crystal may be unstable against one.", "The values with spin–orbit coupling rest on a further run, with no atom moved and the spins started along c. All the others leave it out.", "The hull is built from a list of measured and predicted phases of these elements, in the same method. Most of those were relaxed by a learned potential and then loosely by DFT, which in a few left the potential's cell as it was.", "In our tests the cohesive energies of 22 transition metals missed by 0.4 eV per atom on average, and a compound carries its elements' errors in proportion.", "The states at the Fermi level are averaged over about 0.1 eV.", "A label such as Hf1 counts that element's sites, in the structure's order.", "Our list of phases has no other structure of this formula, so none was compared."], "caution": "Some of these results are doubtful; see the notes after them.", "structure": {"cell": {"a": 3.331, "c": 13.028}, "sites": [["Hf", "2g", 0, 0, 0.3609], ["Hf", "2h", "1/3", "2/3", 0.171], ["Au", "1a", 0, 0, 0], ["C", "2i", "2/3", "1/3", 0.2673], ["S", "1d", "1/3", "2/3", 0.5]], "relaxed_in": "r²SCAN", "before_relaxation": {"source": "a calculated one from the Open Quantum Materials Database", "space_group": "P-6m2", "cell": {"a": 3.332, "c": 13.102}, "sites": [["Hf", "2g", 0, 0, 0.3613], ["Hf", "2h", "1/3", "2/3", 0.1719], ["Au", "1a", 0, 0, 0], ["C", "2i", "2/3", "1/3", 0.2669], ["S", "1d", "1/3", "2/3", 0.5]]}}, "values": {"formation_energy_eV_per_atom": -1.131, "energy_above_hull_meV_per_atom": 36, "cohesive_energy_eV_per_atom": 7.01, "band_gap_eV": 0.0, "states_at_fermi_level_per_eV_per_atom": 0.55, "unenhanced_sommerfeld_coefficient_mJ_per_K2_per_mol_of_atoms": 1.29, "density_g_per_cm3": 12.83, "volume_Å3_per_atom": 15.64, "magnetic_order": "ferromagnetic", "kind_of_order_is_decided_in_this_method": false, "net_moment_μB_per_formula_unit": 0.36, "formation_energy_with_spin_orbit_eV_per_atom": -1.136, "band_gap_with_spin_orbit_eV": 0.0, "dimensions_of_bonding": 3, "is_polar": false, "nearest_neighbours_Å": {"Hf–C": 2.28, "Hf–S": 2.64, "Hf–Au": 2.94}, "neighbours": {"Hf1": "3 C at 2.28 Å, 3 S at 2.64 Å and 10 Hf (3 at 3.13, 6 at 3.33 and 1 at 3.62 Å) [HfC₃S₃ octahedron, angles 78 to 94°]", "Hf2": "3 C at 2.30 Å, 3 Au at 2.94 Å and 9 Hf (3 at 3.13 and 6 at 3.33 Å)", "Au": "6 Hf at 2.94 Å and 6 Au at 3.33 Å [anticuboctahedron]", "C": "6 Hf (3 at 2.28 and 3 at 2.30 Å)", "S": "6 Hf at 2.64 Å"}, "lowest_mixture_of_other_formulas": [{"formula": "Hf2CS", "space_group": "P6_3/mmc", "share_of_atoms": 0.5, "formation_energy_eV_per_atom": -1.489, "structure_is_from": "the Materials Project"}, {"formula": "Hf7AuC5", "space_group": "Cmcm", "share_of_atoms": 0.325, "formation_energy_eV_per_atom": -0.975, "structure_is_by_analogy": true}, {"formula": "Hf3Au4", "space_group": "I4/mmm", "share_of_atoms": 0.175, "formation_energy_eV_per_atom": -0.602, "structure_is_from": "OQMD"}], "energy_above_that_mixture_meV_per_atom": 36}, "notes_on_the_results": {"notes": ["Through its 3 C and 3 S, Hf1 shares a face with 1 Hf, edges with 9 Hf, and corners with 9 Hf (Hf–C/S–Hf 137 to 179°). Through its 3 C, Hf2 shares edges with 3 Hf, and corners with 9 Hf (Hf–C–Hf 93 to 179°). That count leaves out Au.", "The formation energy is relative to hcp Hf, fcc Au, graphite and orthorhombic S₈.", "The magnetic order is undecided, since a rougher run with opposed spins, which are slight within the atomic spheres, ended near or below parallel spins and wasn't followed up. DFT often gives a metal weak moments that the real one lacks, so this one's may not be real.", "Its states at the Fermi level have no value with spin–orbit coupling, since the ground state and the further runs with it and without it don't all have the same net moment, which may or may not be the coupling's doing."]}, "run_times": {"relaxation_and_ground_state": ["The learned potential PET-MAD, first guess at the structure, which DFT may not use (8 atoms): 13 s on 4 vCPUs (AMD EPYC).", "r²SCAN single point, 10 runs (8 atoms): from 15 s (363 k-points, light settings) to 85 s (900 k-points, spin-polarised) on 4 vCPUs (Intel Xeon), summing to 7.6 min.", "r²SCAN single point, 2 runs (16 atoms, spin-polarised, light settings): 45 s (162 k-points) and 95 s (288 k-points) on 16 vCPUs (Intel Xeon).", "r²SCAN relaxation, 2 runs (8 atoms, spin-polarised): 14 s (900 k-points, 4 steps) and 20 s (363 k-points, 6 steps) on 16 vCPUs.", "r²SCAN single point with band energies (8 atoms, 900 k-points, bands at 150 k-points, spin-polarised): 21 s on 16 vCPUs (AMD EPYC).", "r²SCAN single point with density of states (8 atoms, 243 k-points, 1,944-point k-mesh for the density of states, spin-polarised): 14 s on 16 vCPUs (AMD EPYC).", "r²SCAN+SOC single point with density of states (8 atoms, 243 k-points, 1,944-point k-mesh for the density of states): 32 s on 16 vCPUs (AMD EPYC).", "Together these used 96 vCPU-minutes."]}}